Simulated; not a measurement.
{"formula": "BaTiSe3", "space_group": "P6_3/mmc", "property": "vacancy", "of": {"defect": "Se vacancy", "charge": 0}, "method": {"name": "r²SCAN+rVV10 supercell, relaxed in a fixed cell", "program": "dft", "known_error": "In 25 pure metals the vacancy's energy was 0.3 eV from the measured one on average and up to 1.1 eV off; no alloy or metallic compound was checked, and of magnetic compounds only two oxides, whose O vacancies were 0.3 and 0.9 eV too high."}, "notes": ["It is in a supercell of 60 atoms that repeats every 12.0 Å.", "In the compound the chemical potential of Se is at most its element's, and wherever it is lower, the vacancy costs less by as much."], "caution": "Some of these results are doubtful; see the notes after them.", "values": {"formation_energy_with_its_atom_put_in_its_element_eV": 0.43, "the_same_with_no_atom_moved_eV": 2.02, "element_as": "trigonal Se (space group P3_121)", "change_of_net_moment_muB": null}, "structure": {"cell": {"a": 7.028, "c": 6.008}, "sites": [["Ba", "2c", "1/3", "2/3", 0.25], ["Ti", "2a", 0, 0, 0], ["Se", "6h", 0.8306, 0.6612, 0.25]], "relaxed_in": "r²SCAN+rVV10", "starting_structure": "a calculated one from the Materials Project"}, "ground_state": {"method": "r²SCAN+rVV10", "program": "dft", "energy_above_hull_meV_per_atom": 5, "magnetic_order": "none"}, "notes_on_the_results": {"notes": ["Another defect let the crystal relax to a form that is 11 meV per atom lower, so the crystal is unstable at 0 K, and these numbers are for the undistorted form.", "Relaxing moves the nearest atoms: 2 Ti by 0.37 Å outwards.", "A learned potential (PET-OMat) finds the crystal itself ready to distort, which may be its own error, so DFT started from the undistorted crystal. Other minima weren't looked for, and one may be lower.", "It came out with a moment of 0.9 μB, which isn't settled, since r²SCAN gives false moments to some non-magnetic metals."]}, "run_times": {"this_property": ["The learned potential PET-OMat, relaxations of a supercell with a vacancy (59 atoms, 1 defect position): 40 s on 16 vCPUs (AMD EPYC).", "r²SCAN+rVV10 relaxation in a fixed cell, 3 runs (3×3×3 k-mesh): from 85 s (60 atoms, 5 steps) to 2.5 min (59 atoms, spin-polarised, 5 steps) on 16 vCPUs (AMD EPYC), summing to 6.0 min.", "r²SCAN+rVV10 single point, 6 runs: from 11 s (10 atoms, 750 k-points) to 6.3 min (59 atoms, 5×5×5 k-mesh, spin-polarised) on 16 vCPUs (AMD EPYC), summing to 15 min.", "r²SCAN+rVV10 single point (10 atoms, 162 k-points): 16 s on 4 vCPUs (AMD EPYC).", "Together these used 5.7 vCPU-hours.", "Its runs, timed or not, include those on the perfect crystal, but not any shared ones behind its element's energy."]}}